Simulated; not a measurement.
{"formula": "B2O3", "space_group": "Cmc2_1", "property": "Seebeck coefficient against doping and temperature", "of": {"carriers": "holes"}, "method": {"name": "Boltzmann equation at a constant relaxation time, on r²SCAN's bands with spin–orbit coupling", "program": "The DFT code and BoltzTraP2 26.3.1", "known_error": "In our only tests with gaps over 1 eV in r²SCAN, on three oxides and TiCoSb, whose gaps reach 2.2 eV, it fell short of all 14 measured coefficients, typically by a third."}, "notes": ["BoltzTraP2 interpolated the bands from 354 k-points that symmetry leaves distinct, and misses further points near the edges by about 1 meV.", "Each mass is that of one parabolic band with as many holes and the same conductivity or Seebeck coefficient.", "The values without an axis are for grains of all orientations side by side.", "While one sign of carrier conducts, the coefficient depends on how the relaxation time changes with energy, and not on its length. The second set of values has scattering in proportion to the density of states, which in doped crystals missed measurements by more, nearly always falling short, and sometimes had the wrong sign.", "Doping only moves the Fermi level in the static crystal's bands, which is crude at 10²¹ per cm³. Phonon drag and polarons are left out, and whether the crystal can be so doped or so heated isn't calculated.", "The remaining notes are on the crystal's structure and ground state.", "The measured crystal that matches it was made under high pressure, and may be only metastable at normal pressure.", "A real form can lie above another if it is made at high pressure or temperature. DFT can also misrank two forms, as r²SCAN puts rutile above anatase, and hcp Co above bcc.", "The gap in r²SCAN is typically 20 to 30% too narrow, by our tests."], "caution": "Some of these results are doubtful; see the notes after them.", "values": {"net_doping_per_cm3": [1e+18, 1e+19, 1e+20, 1e+21], "seebeck_coefficient_microvolt_per_K": {"300 K": [751, 553, 356, 172], "600 K": [833, 635, 437, 242], "900 K": [870, 671, 473, 275]}, "seebeck_coefficient_with_scattering_by_density_of_states_microvolt_per_K": {"300 K": [693, 495, 300, 132], "600 K": [790, 592, 394, 204], "900 K": [835, 636, 438, 243]}, "seebeck_coefficient_by_axis_microvolt_per_K": {"a": {"300 K": [757, 559, 362, 177], "600 K": [838, 639, 441, 245], "900 K": [871, 673, 475, 276]}, "b": {"300 K": [745, 547, 351, 174], "600 K": [846, 648, 450, 257], "900 K": [884, 686, 488, 290]}, "c": {"300 K": [748, 550, 352, 164], "600 K": [821, 622, 424, 228], "900 K": [858, 659, 461, 264]}}, "conductivity_over_relaxation_time_1e18_per_ohm_m_s": {"300 K": [0.0094, 0.094, 0.94, 9.0], "600 K": [0.0084, 0.084, 0.84, 8.2], "900 K": [0.0075, 0.075, 0.75, 7.3]}, "conductivity_over_relaxation_time_by_axis_1e18_per_ohm_m_s": {"a": {"300 K": [0.012, 0.12, 1.2, 12], "600 K": [0.011, 0.11, 1.1, 11], "900 K": [0.01, 0.1, 1.0, 9.9]}, "b": {"300 K": [0.0055, 0.055, 0.55, 5.1], "600 K": [0.0051, 0.051, 0.51, 5.1], "900 K": [0.0049, 0.049, 0.49, 4.8]}, "c": {"300 K": [0.011, 0.11, 1.1, 10], "600 K": [0.009, 0.09, 0.89, 8.6], "900 K": [0.0075, 0.075, 0.75, 7.2]}}, "fermi_level_below_the_valence_band_top_eV": {"300 K": [-0.16, -0.1, -0.04, 0.03], "600 K": [-0.38, -0.26, -0.14, -0.01], "900 K": [-0.62, -0.44, -0.26, -0.07]}, "conductivity_mass_in_electron_masses": {"300 K": [3.0, 3.0, 3.0, 3.1], "600 K": [3.3, 3.3, 3.3, 3.4], "900 K": [3.8, 3.8, 3.8, 3.9]}, "seebeck_mass_in_electron_masses": {"300 K": [7.4, 7.4, 7.4, 7.5], "600 K": [7.0, 7.0, 6.9, 6.8], "900 K": [6.1, 6.1, 6.1, 6.0]}, "highest_power_factor_over_relaxation_time_1e10_W_per_m_K2_s": {"300 K": 26, "600 K": 48, "900 K": 55}, "doping_at_that_power_factor_per_cm3": {"300 K": 1e+21, "600 K": 1e+21, "900 K": 1e+21}, "seebeck_coefficient_at_that_power_factor_microvolt_per_K": {"300 K": 172, "600 K": 242, "900 K": 275}, "gap_of_these_bands_eV": 9.36}, "structure": {"cell": {"a": 7.809, "b": 4.617, "c": 4.132}, "sites": [["B", "8b", 0.1651, 0.1591, 0], ["O", "4a", 0, 0.2453, 0.9325], ["O", "8b", 0.2091, 0.1304, 0.3505]], "relaxed_in": "r²SCAN", "starting_structure": "a measured one from the Crystallography Open Database"}, "ground_state": {"method": "r²SCAN", "program": "dft", "energy_above_hull_meV_per_atom": 11, "magnetic_order": "none"}, "notes_on_the_results": {"notes": ["The bands have a gap of 9.36 eV, against a gap of 9.36 eV without spin–orbit coupling.", "Within 0.3 eV of their top, the valence bands have maxima at a point near k = (0, 0.23, 0.36) (4 valleys). Here k is in the reciprocal axes of the conventional cell. Valleys with a barrier of under 15 meV between them count as one.", "The highest power factor is sought among the dopings of 10¹⁷ to 10²¹ per cm³ that give the coefficient the carriers' own sign, and leave the Fermi level within 0.5 eV of the gap. At 300, 600 and 900 K it is still rising at one of those limits.", "The remaining notes are on the crystal's structure and ground state.", "The crystal lies 11 meV per atom above another structure of this formula, a measured one (COD 1510796) in space group P3_121."]}, "run_times": {"this_property": ["r²SCAN+SOC single point with band energies, 3 runs (10 atoms, 120 k-points): from 9 s (bands at 92 k-points) to 15 s (bands at 223 k-points) on 16 vCPUs (AMD EPYC), summing to 33 s.", "BoltzTraP2, band interpolation and Boltzmann transport (10 atoms, 16 bands, 354 irreducible k-points): 11 s on 4 vCPUs (AMD EPYC).", "BoltzTraP2, band interpolation and search for valleys (10 atoms, 16 bands, 354 irreducible k-points): 6 s on 4 vCPUs (AMD EPYC).", "Together these used 9.9 vCPU-minutes."]}}